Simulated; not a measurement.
{"formula": "Y3InO6", "space_group": "R-3", "property": "point defect", "of": {"defect": "interstitial Y"}, "method": {"name": "r²SCAN supercell at one k-point, searched from several starting structures in PBEsol, corrected for its size, and set against HSE06's band edges", "program": "VASP 6.6.1, with our DFT code for the band edges and the permittivity, and pydefect 0.10.1 for the correction", "known_error": "This sort of defect wasn't checked systematically, but donors' levels deeper than 0.1 eV were 0.4 eV from measured ones on average, and anion vacancies' 0.6 eV; formation energies were 0.5 eV off for Schottky and Frenkel pairs, nearly all in halides, and a like calculation of neutral oxygen vacancies was 0.8 eV off."}, "notes": ["Charges from +3 to −1 were calculated, in a supercell of 60 atoms whose images lie 9.5 Å apart. There, at one mean-value k-point, away from Γ, VASP relaxed twelve defect structures with PBEsol, and then, with r²SCAN, the best at each charge that the defect held. A relaxation stops, often at its first step in the second functional, once it is predicted to gain under 4 meV more in the first or 8 meV in the second, and that gain is counted. One that runs out of steps may have up to 50 meV left. The size correction (after Kumagai and Oba) uses a static permittivity of 10.5 to 12.1 by axis.", "The remaining notes are on the crystal's structure and ground state.", "The gap in r²SCAN is typically 20 to 30% too narrow, by our tests."], "caution": "The crystal's structure or ground state is in some doubt; see the notes after the results.", "values": {"host_band_gap_eV": 5.2, "stable_charges": [3, 1, 0, -1], "further_charges_may_be_stable": true, "transition_levels": [{"charges": "+3/+1", "above_valence_band_eV": 2.94, "below_conduction_band_eV": 2.26}, {"charges": "+1/0", "above_valence_band_eV": 4.25, "below_conduction_band_eV": 0.96}, {"charges": "0/-1", "above_valence_band_eV": 4.78, "below_conduction_band_eV": 0.42}], "formation_energy_with_fermi_level_at_valence_band_top_eV": {"+3": -3.88, "+2": -0.86, "+1": 2.0, "0": 6.25, "-1": 11.03}, "formation_energy_with_fermi_level_in_mid_gap_eV": 3.93, "growth_for_these_energies": {"favours_the_defect": "most", "chemical_potentials_from_elements_at_0_K_eV": {"Y": -5.08}, "in_equilibrium_with": ["the phases into which the crystal would decompose, in its place", "solid In₂O₃ from the Materials Project", "solid Y₂O₃ from the Materials Project", "solid InO from Alexandria"]}, "opposite_growth": {"chemical_potentials_from_elements_at_0_K_eV": {"Y": -8.03}, "in_equilibrium_with": ["the phases into which the crystal would decompose, in its place", "O₂ gas at 1000 K and 1 bar", "solid Y₂O₃ from the Materials Project"], "adds_to_formation_energy_eV": 2.95}, "unpaired_electrons": {"+3": 0, "+1": 0, "0": 1, "-1": 0}, "capture_of_a_carrier": {"charge_before": 1, "captures": "hole", "zero_phonon_line_eV": 2.86, "relaxation_energy_eV": 0.8, "mean_phonon_energy_meV": 55, "huang_rhys_factor": 14.7, "classical_barrier_to_nonradiative_capture_eV": 1.32, "emission_peak_if_radiative_eV": 2.06, "emission_width_at_300_K_eV": 0.56}}, "structure": {"cell": {"a": 9.52, "c": 11.063}, "sites": [["Y", "18f", 0.0407, 0.2665, 0.2065], ["In", "3a", 0, 0, 0], ["In", "3b", 0, 0, 0.5], ["O", "18f", 0.0267, 0.2136, 0.4028], ["O", "18f", 0.028, 0.1872, 0.8752]], "relaxed_in": "r²SCAN", "starting_structure": "a calculated one from the Alexandria database"}, "ground_state": {"method": "r²SCAN", "program": "our DFT code", "energy_above_hull_meV_per_atom": 9, "magnetic_order": "none"}, "notes_on_the_results": {"notes": ["Aligned by the mean electrostatic potential, HSE06's valence-band top lies 0.73 eV below r²SCAN's, and its conduction-band bottom 0.24 eV above r²SCAN's, whose gap is 4.23 eV with the supercell's settings. Unless it is said below, a deep level stays put while those edges move, so its depth changes by that edge's shift.", "The level (+3/+1) takes more than one electron at once, but there the charge +2 lies 0.08 eV higher, so near that a negative U isn't shown.", "At a charge of +3, it has 6 O at 2.16 to 2.34 Å. At a charge of +1, it has 6 O at 2.16 to 2.52 Å, and one In atom has moved 1.6 Å away from it. At a charge of 0, with one unpaired electron and 63% of the atoms' spin on one In and one Y, it has 6 O at 2.18 to 2.60 Å, and one In atom has moved 1.3 Å away from it. At a charge of −1, it has 6 O at 2.20 to 2.66 Å, and one In atom has moved 1.2 Å away from it.", "These energies put the crystal 9 meV per atom above its competing phases of other formulas, which is within the functional's error, so it is taken as level with them, which narrows the chemical potentials' range or fixes them. From its element at 0 K, whatever else that would form, it costs 5.08 eV less.", "At a charge of +1 the defect can capture a hole from the valence-band top, which frees 2.86 eV. The atoms then move, by 2.9 amu^½ Å in mass-weighted distance, and give 0.80 eV to phonons, so the emission peaks at 2.06 eV. Of that relaxation, 0.14 eV is the correction for the cell's size, mostly for the ions' polarisation beyond it. The motion and its forces are only those within the cell. By the forces that set off that motion, the phonons' mean energy is 55 meV, and so the Huang–Rhys factor is 15. That makes the band 0.49 eV wide at half its height in the cold, and 0.56 eV at 300 K. The two states' parabolas cross 1.3 eV up, which is the classical barrier to capture without light. Any error in HSE06's gap passes into these energies. This capture is at the level (+2/+1), 2.86 eV above the valence-band top and 2.34 eV below the conduction-band bottom. That isn't among the levels above, since the state at a charge of +2 misses being stable by 0.08 eV where it comes nearest. In that state, with one unpaired electron and 72% of the atoms' spin on one In and three O, it has 6 O at 2.15 to 2.49 Å, and one In atom has moved 1.4 Å away from it. Stiff modes rule the phonons' mean energy, so the Huang–Rhys factor is a lower bound. The hole is taken from its band's edge, though by this method it first traps itself in this crystal, by 0.44 eV, which would lower the zero-phonon line by as much. In our tests in GaN, this method's emission peaks were 0.15 to 0.9 eV too low.", "O₂ is taken as no richer than at 1000 K and 1 bar, and all else is at 0 K. With the Fermi level less than 1.29 eV above the valence-band top its energy is below zero, so it would form until it had pushed the Fermi level back.", "The size correction reaches 2.0 eV, so the energy at a charge of +3 is less sure. Each charge's spin was chosen at a k-point that splits degenerate levels, and in PBEsol unless another came close there, so a higher one may be the true one. Only its likeliest places were calculated, so a lower one may have been missed. Only the nearest neighbours are listed, so longer bonds may be left out. Where Y has a partly filled d shell, its levels are less sure, since r²SCAN misplaces such a shell. HSE06 often makes so wide a gap too narrow, by a few tenths of an eV or, in the widest, by over 2 eV, so levels may lie further from one edge or both than is given, and one just inside the true gap may be missed. The edges' error also passes into the formation energies of charged states, and of those with a shallow or localised carrier.", "The remaining notes are on the crystal's structure and ground state.", "Learned potentials relaxed some other structures of this formula and put them higher, and DFT didn't calculate them, so one may still be lower."]}, "run_times": {"this_property": ["Our DFT code, r²SCAN single point (20 atoms, 32 k-points): 5 s on 4 vCPUs (AMD EPYC 9R45).", "Our DFT code, HSE06 single point with band energies (20 atoms, 3×3×3 k-mesh, bands at 2 k-points): 82 s on 16 vCPUs (AMD EPYC).", "Our DFT code, r²SCAN single point with band energies (20 atoms, 81 k-points, bands at 4 k-points): 15 s on 4 vCPUs (Intel Xeon Platinum 8259CL).", "Our DFT code, r²SCAN DFPT Γ-point phonons, permittivity and Born charges with their ground state (20 atoms, 32 k-points, further k-points of its own for the field's response): 24 s on 16 vCPUs (AMD EPYC).", "pydefect, finite-size charge corrections, 16 runs: 2 s each on 4 vCPUs, summing to 32 s.", "Its runs, timed or not, include those on the perfect crystal, and any on an element, but not those behind its hull of competing phases."]}}